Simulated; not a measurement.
{"formula": "La6CoRhIn2", "space_group": "P-1", "property": "electric field gradients and quadrupole couplings", "method": {"name": "r²SCAN", "program": "dft", "known_error": "In our tests on 74 crystals, 83 quadrupole couplings of various elements lay typically 10% from the measured ones, and within 25% four times in five, though small ones can be far off."}, "notes": ["The gradients are for atoms at rest. Vzz is the tensor's principal value of largest size. A coupling is the size of eQVzz/h, for the isotope's tabulated quadrupole moment Q (Stone, IAEA, INDC(NDS)-0833, 2021). A site's number counts its element's sites in the structure's order.", "Spin–orbit coupling is left out, which can move the gradients at and beside In. In our tests it moved some heavy elements' by next to nothing, and Bi's in Bi₂Se₃ by over half.", "The remaining notes are on the crystal's structure and ground state.", "r²SCAN puts the magnetic metals Cr, Fe and Co too low in energy beside many of their compounds, so one that has been made can seem unstable, most of all where that element is among its competing phases."], "caution": "Some of these results are doubtful; see the notes after them.", "structure": {"cell": {"a": 7.528, "b": 7.574, "c": 7.681, "alpha": 120.26, "beta": 118.6, "gamma": 89.76}, "sites": [["La", "2i", 0.1858, 0.7036, 0.9415], ["La", "2i", 0.2523, 0.197, 0.504], ["La", "2i", 0.2938, 0.241, 0.0533], ["Co", "1a", 0, 0, 0], ["Rh", "1e", 0.5, 0.5, 0], ["In", "2i", 0.2514, 0.746, 0.5038]], "relaxed_in": "r²SCAN", "starting_structure": "a calculated one from the Alexandria database"}, "values": {"sites": {"La1": {"Vzz_1e21_V_per_m2": 12.9, "asymmetry": 0.35, "isotope": "139La", "quadrupole_coupling_size_MHz": 64.2, "highest_NQR_line_MHz": 13.6}, "La2": {"Vzz_1e21_V_per_m2": 4.57, "asymmetry": 0.45, "isotope": "139La", "quadrupole_coupling_size_MHz": 22.8, "highest_NQR_line_MHz": 4.78}, "La3": {"Vzz_1e21_V_per_m2": 12.2, "asymmetry": 0.35, "isotope": "139La", "quadrupole_coupling_size_MHz": 60.6, "highest_NQR_line_MHz": 12.8}, "Co": {"Vzz_1e21_V_per_m2": -8.52, "asymmetry": 0.04, "isotope": "59Co", "quadrupole_coupling_size_MHz": 86.5, "highest_NQR_line_MHz": 18.5}, "Rh": {"Vzz_1e21_V_per_m2": 1.92, "asymmetry": 0.36}, "In": {"Vzz_1e21_V_per_m2": -2.49, "asymmetry": 0.4, "Vzz_axis": "at 87° to its shortest bond (to La)", "isotope": "115In", "quadrupole_coupling_size_MHz": 46.6, "highest_NQR_line_MHz": 7.66}}}, "ground_state": {"method": "r²SCAN", "program": "dft", "energy_above_hull_meV_per_atom": 65, "magnetic_order": "none"}, "notes_on_the_results": {"notes": ["By Löwdin's projections, In's p orbital along the axis of Vzz holds 0.88 electrons, and the two across it 0.83 each on average. These counts move charge from anions to cations, so they compare only between sites with like neighbours, and to about 0.03 electron. In our tests an imbalance of under 0.2 electron followed the gradient poorly.", "At La1, La2, La3, Co and Rh, a coarser mesh of k-points may change the gradient by up to a quarter, or by 0.04 × 10²¹ V/m² where it is small."]}, "run_times": {"this_property": ["r²SCAN single point with electric field gradients, 2 runs (10 atoms): 48 s (648 k-points) and 1.9 min (11×11×11 k-mesh) on 16 vCPUs (AMD EPYC).", "r²SCAN single point (10 atoms, 7×7×7 k-mesh): 33 s on 16 vCPUs (AMD EPYC).", "Together these used 51 vCPU-minutes."]}}